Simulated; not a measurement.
{"formula": "SrLaMgTaO6", "space_group": "F-43m", "property": "relaxed structure and formation energy", "method": {"name": "r²SCAN", "program": "dft", "known_error": "On oxides and halides in our tests, it missed measured formation enthalpies by 0.07 eV per atom and volumes by 1% on average. Its competing phases and elements may have used any of our builds. Put on one zero, their energies agreed within 0.13 meV per atom in nine of ten, but about one magnetic run in fifty ended in another state."}, "notes": ["A learned potential took the relaxation's first steps, and DFT finished it. No distortion of lower symmetry was looked for, except any that an order of spins or orbitals brings, so the crystal may be unstable against one.", "The values with spin–orbit coupling rest on a further run, with no atom moved. All the others leave it out.", "The hull is built from a list of measured and predicted phases of these elements, in the same method. Most of those were relaxed by a learned potential and then loosely by DFT, which in a few left the potential's cell as it was.", "In our tests the cohesive energies of 22 transition metals missed by 0.4 eV per atom on average, and a compound carries its elements' errors in proportion.", "In a wide-gap oxide of Ti, V, Nb, Ta, Mo or W, the gap in r²SCAN is typically 0 to 15% below the measured edge of absorption, by our tests."], "values": {"formation_energy_eV_per_atom": -3.347, "energy_above_hull_meV_per_atom": 56, "cohesive_energy_eV_per_atom": 6.59, "band_gap_eV": 3.82, "gap_is_direct": false, "least_direct_gap_eV": 3.89, "density_g_per_cm3": 6.96, "volume_Å3_per_atom": 12.59, "magnetic_order": "none", "formation_energy_with_spin_orbit_eV_per_atom": -3.347, "band_gap_with_spin_orbit_eV": 3.8, "least_direct_gap_with_spin_orbit_eV": 3.87, "dimensions_of_bonding": 3, "is_polar": false, "nearest_neighbours_Å": {"Ta–O": 1.97, "Mg–O": 2.01, "La–O": 2.81, "Sr–O": 2.81}, "neighbours": {"Sr": "12 O at 2.81 Å [SrO₁₂ cuboctahedron]", "La": "12 O at 2.81 Å [LaO₁₂ cuboctahedron]", "Mg": "6 O at 2.01 Å [MgO₆ octahedron]", "Ta": "6 O at 1.97 Å [TaO₆ octahedron]", "O": "1 Ta at 1.97 Å, 1 Mg at 2.01 Å, 2 La at 2.81 Å and 2 Sr at 2.81 Å"}, "shortest_distances_of_other_pairs_Å": {"Sr–Mg": 3.44, "Sr–Ta": 3.44, "La–Mg": 3.44, "La–Ta": 3.44, "Sr–La": 3.98, "Mg–Ta": 3.98}, "lowest_mixture_of_other_formulas": [{"formula": "La3Mg2TaO9", "space_group": "P2_1/c", "share_of_atoms": 0.5, "formation_energy_eV_per_atom": -3.468, "structure_is_from": "the Materials Project"}, {"formula": "Sr3MgTa2O9", "space_group": "P-3c1", "share_of_atoms": 0.5, "formation_energy_eV_per_atom": -3.318, "structure_is_from": "our own calculations"}], "energy_above_that_mixture_meV_per_atom": 46}, "structure": {"cell": {"a": 7.956}, "sites": [["Sr", "4a", 0, 0, 0], ["La", "4b", 0.5, 0.5, 0.5], ["Mg", "4c", 0.25, 0.25, 0.25], ["Ta", "4d", 0.75, 0.75, 0.75], ["O", "24g", 0.5029, 0.25, 0.25]], "relaxed_in": "r²SCAN", "before_relaxation": {"source": "a calculated one from the Alexandria database", "space_group": "F-43m", "cell": {"a": 8.026}, "sites": [["Sr", "4a", 0, 0, 0], ["La", "4b", 0.5, 0.5, 0.5], ["Mg", "4c", 0.25, 0.25, 0.25], ["Ta", "4d", 0.75, 0.75, 0.75], ["O", "24g", 0.5029, 0.25, 0.25]]}}, "notes_on_the_results": {"notes": ["Through its 12 O, Sr shares faces with 6 La, 4 Mg and 4 Ta, and corners with 12 Sr. Through its 12 O, La shares faces with 6 Sr, 4 Mg and 4 Ta, and corners with 12 La. Through its 6 O, Mg shares faces with 4 Sr and 4 La, and corners with 6 Ta. Through its 6 O, Ta shares faces with 4 Sr and 4 La, and corners with 6 Mg.", "The formation energy is relative to fcc Sr (ferromagnetic in r²SCAN, unlike the real metal; the moments lower that metal by about 8 meV per Sr atom), double hcp La, hcp Mg, bcc Ta and O₂ molecules.", "The crystal lies 56 meV per atom above another structure of this formula, one from the Materials Project in space group Pc. That structure has a formation energy of −3.403 eV per atom and 12.7 Å³ per atom, and is listed with 20 atoms in its primitive cell. On its own mesh of k-points, that structure's gap is 4.6 eV in r²SCAN.", "No moments survive from a start with parallel spins.", "The band gap is indirect, from Γ to X. The least direct gap lies at X."]}, "run_times": {"relaxation_and_ground_state": ["The learned potential PET-MAD, first guess at the structure, which DFT may not use (10 atoms): 21 s on 4 vCPUs (AMD EPYC).", "r²SCAN single point, 3 runs (10 atoms): from 6 s (4×4×4 k-mesh) to 7 s (7×7×7 k-mesh) on 4 vCPUs (AMD EPYC), summing to 20 s.", "r²SCAN relaxation (10 atoms, 4×4×4 k-mesh, 5 steps): 9 s on 4 vCPUs (AMD EPYC).", "r²SCAN single point with band energies, 2 runs (10 atoms, 4×4×4 k-mesh): 7 s (bands at 6 k-points) and 9 s (bands at 33 k-points) on 4 vCPUs (AMD EPYC).", "r²SCAN+SOC single point with band energies (10 atoms, 4×4×4 k-mesh, bands at 7 k-points): 10 s on 4 vCPUs (AMD EPYC).", "Together these used 5.1 vCPU-minutes."]}}